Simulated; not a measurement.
{"formula": "Nb4W3Mn", "space_group": "P4/mmm", "property": "plasma frequency and Fermi velocity", "method": {"name": "r²SCAN", "program": "The DFT code and BoltzTraP2 26.3.1", "known_error": "In our tests on 28 metals, its plasma frequencies missed the measured ones by 13% in the median and were mostly too high, most of all in the magnets Fe and FeSn, at 1.7 and 2.6 times the measured."}, "notes": ["BoltzTraP2 interpolated the bands from 1305 irreducible k-points. The sums over the Fermi surface are at 300 K, without spin–orbit coupling. The plasma frequency is Drude's, unscreened. All electrons are taken to have one mean free path λ, which isn't calculated. Correlations that make electrons heavier are left out.", "These are the figures of the magnetic order that is given, and can change much with that order.", "The remaining notes are on the crystal's structure and ground state.", "r²SCAN can give a metal moments that are too large, or that the real one lacks, and can choose the wrong order."], "values": {"plasma_frequency_eV": 5.35, "rms_fermi_velocity_1e5_m_per_s": 5.25, "resistivity_times_mean_free_path_1e-16_ohm_m2": 10.1, "lowest_plasma_frequency_eV": 3.58, "highest_plasma_frequency_eV": 6.04, "resistivity_times_mean_free_path_along_best_axis_1e-16_ohm_m2": 8.01, "resistivity_times_mean_free_path_along_worst_axis_1e-16_ohm_m2": 21.7}, "structure": {"cell": {"a": 3.216, "c": 12.751}, "sites": [["Nb", "2g", 0, 0, 0.127], ["Nb", "2g", 0, 0, 0.3783], ["W", "1c", 0.5, 0.5, 0], ["W", "2h", 0.5, 0.5, 0.2543], ["Mn", "1d", 0.5, 0.5, 0.5]], "relaxed_in": "r²SCAN", "starting_structure": "a calculated one from the Alexandria database"}, "ground_state": {"method": "r²SCAN", "program": "dft", "energy_above_hull_meV_per_atom": 54, "magnetic_order": "antiferromagnetic"}, "notes_on_the_results": {"notes": ["The plasma frequency is 6.04 eV in the ab plane and 3.58 along c, with a root mean square of 5.35. On their own k-mesh, these sums have 0.66 states per eV and atom at the Fermi level.", "The resistivity times λ is 8.01 × 10⁻¹⁶ Ω m² in the ab plane and 21.7 along c, with a harmonic mean of 10.1."]}, "run_times": {"this_property": ["r²SCAN single point with band energies, 13 runs (16 atoms, 324 k-points, spin-polarised): from 27 s (bands at 49 k-points) to 82 s (bands at 320 k-points) on 16 vCPUs (AMD EPYC), summing to 12 min.", "BoltzTraP2, band interpolation and Boltzmann transport, 5 runs (16 atoms, 44 bands): from 12 s (102 irreducible k-points) to 26 s (1,305 irreducible k-points) on 4 vCPUs (AMD EPYC), summing to 82 s.", "Together these used 3.4 vCPU-hours."]}}